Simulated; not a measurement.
{"formula": "Sr3NiInO6", "space_group": "P2_1/c", "property": "electric field gradients and quadrupole couplings", "method": {"name": "r²SCAN+U (U = 2.4 eV on Ni)", "program": "our DFT code", "known_error": "In our tests on 74 crystals, none a known magnet or with a U, 83 quadrupole couplings lay typically 10% from the measured ones, but small ones can be far off, and in four salts with nearly degenerate d orbitals Fe's Mössbauer splittings were mostly 1.6 to 3 times too large."}, "notes": ["The gradients are for atoms at rest. Vzz is the tensor's principal value of largest size. A coupling is the size of eQVzz/h, for the isotope's tabulated quadrupole moment Q (Stone, IAEA, INDC(NDS)-0833, 2021). A site's number counts its element's sites in the structure's order.", "Spin–orbit coupling is left out, which can move the gradients at and beside In. In our tests it moved some heavy elements' by next to nothing, and Bi's in Bi₂Se₃ by over half.", "The gradients are those of the magnetic state, whose order, uneven filling of the orbitals or slight distortion can give a site a gradient or an asymmetry that the structure's symmetry forbids. Where it makes a site's atoms differ, the largest is given. An NQR line leaves out the hyperfine field of that order, which would split it.", "The remaining notes are on the crystal's structure and ground state.", "In our tests on oxides, the gap in r²SCAN with a U missed measured ones by 0.5 eV on average, and was about as often too wide as too narrow.", "r²SCAN+U can choose the wrong magnetic order, or give one to a crystal that really has none."], "caution": "Some of these results are doubtful; see the notes after them.", "values": {"sites": {"Sr1": {"Vzz_1e21_V_per_m2": 6.21, "asymmetry": 0.35, "isotope": "87Sr", "quadrupole_coupling_size_MHz": 45.8, "highest_NQR_line_MHz": 7.55}, "Sr2": {"Vzz_1e21_V_per_m2": 6.26, "asymmetry": 0.28, "isotope": "87Sr", "quadrupole_coupling_size_MHz": 46.2, "highest_NQR_line_MHz": 7.64}, "Sr3": {"Vzz_1e21_V_per_m2": 4.47, "asymmetry": 0.95, "isotope": "87Sr", "quadrupole_coupling_size_MHz": 32.9, "highest_NQR_line_MHz": 5.07}, "Ni1": {"Vzz_1e21_V_per_m2": -5.99, "asymmetry": 0.15, "isotope": "61Ni", "quadrupole_coupling_size_MHz": 23.5, "highest_NQR_line_MHz": 11.8}, "Ni2": {"Vzz_1e21_V_per_m2": -5.92, "asymmetry": 0.48, "isotope": "61Ni", "quadrupole_coupling_size_MHz": 23.2, "highest_NQR_line_MHz": 12.0}, "In": {"Vzz_1e21_V_per_m2": -11.4, "asymmetry": 0.3, "Vzz_axis": "at 32° to its shortest bond (to O)", "isotope": "115In", "quadrupole_coupling_size_MHz": 212, "highest_NQR_line_MHz": 35.1}, "O1": {"Vzz_1e21_V_per_m2": 7.67, "asymmetry": 0.73, "isotope": "17O", "quadrupole_coupling_size_MHz": 4.75, "highest_NQR_line_MHz": 1.31}, "O2": {"Vzz_1e21_V_per_m2": 4.0, "asymmetry": 0.98, "isotope": "17O", "quadrupole_coupling_size_MHz": 2.47, "highest_NQR_line_MHz": 0.656}, "O3": {"Vzz_1e21_V_per_m2": 6.81, "asymmetry": 0.98, "isotope": "17O", "quadrupole_coupling_size_MHz": 4.22, "highest_NQR_line_MHz": 1.12}, "O4": {"Vzz_1e21_V_per_m2": -3.97, "asymmetry": 0.85, "isotope": "17O", "quadrupole_coupling_size_MHz": 2.46, "highest_NQR_line_MHz": 0.666}, "O5": {"Vzz_1e21_V_per_m2": 8.13, "asymmetry": 0.65, "isotope": "17O", "quadrupole_coupling_size_MHz": 5.03, "highest_NQR_line_MHz": 1.41}, "O6": {"Vzz_1e21_V_per_m2": -6.02, "asymmetry": 0.96, "isotope": "17O", "quadrupole_coupling_size_MHz": 3.73, "highest_NQR_line_MHz": 0.992}}}, "structure": {"cell": {"a": 9.358, "b": 9.65, "c": 6.618, "beta": 93.52}, "sites": [["Sr", "4e", 0.0578, 0.1857, 0.6157], ["Sr", "4e", 0.2555, 0.6291, 0.2596], ["Sr", "4e", 0.4266, 0.1859, 0.8765], ["Ni", "2a", 0, 0, 0], ["Ni", "2d", 0.5, 0, 0.5], ["In", "4e", 0.2482, 0.5022, 0.755], ["O", "4e", 0.0184, 0.0624, 0.2761], ["O", "4e", 0.1341, 0.6698, 0.6018], ["O", "4e", 0.1796, 0.0965, 0.963], ["O", "4e", 0.2999, 0.0996, 0.5401], ["O", "4e", 0.3902, 0.6596, 0.9198], ["O", "4e", 0.4719, 0.0625, 0.2157]], "relaxed_in": "r²SCAN+U (U = 2.4 eV on Ni)", "starting_structure": "a calculated one from the Alexandria database"}, "ground_state": {"method": "r²SCAN+U", "program": "our DFT code", "energy_above_hull_meV_per_atom": 0, "magnetic_order": "ferromagnetic", "kind_of_order_is_decided_in_this_method": false}, "notes_on_the_results": {"notes": ["By Löwdin's projections, In's p orbital along the axis of Vzz holds 0.45 electrons, and the two across it 0.41 each on average. These counts move charge from anions to cations, so they compare only between sites with like neighbours, and to about 0.03 electron. In our tests an imbalance of under 0.2 electron followed the gradient poorly.", "The gradient at Ni1 and Ni2 is less sure than the known error says. In our repeats of gradients over 0.3 × 10²¹ V/m² that passed our other checks, our DFT code's and VASP's sizes differed by over a quarter at 17 of 48 sites of Ni and 12 of 44 of Ir, against 4% of all others.", "Where the asymmetry is near 1, Vzz's sign and axis say little.", "The remaining notes are on the crystal's structure and ground state.", "The magnetic order is undecided, since the lowest states are too close to rank with confidence.", "The gap depends on the order: in r²SCAN+U and on the same k-points, another state, with opposed spins and no net moment, has a gap that is 0.07 eV wider.", "The electrons with a U may settle in several states, and this is the lowest that a search found in this cell."]}, "run_times": {"this_property": ["Our DFT code, r²SCAN+U single point with electric field gradients (44 atoms, 64 k-points, spin-polarised): 81 s on 16 vCPUs (AMD EPYC).", "Our DFT code, r²SCAN+U single point (44 atoms, 64 k-points, spin-polarised): 82 s on 16 vCPUs (AMD EPYC).", "Together these used 43 vCPU-minutes."]}}